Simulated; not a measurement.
{"formula": "Ti4Mn2Zn3C3", "space_group": "C2/c", "property": "relaxed structure and formation energy", "method": {"name": "r²SCAN", "program": "dft", "known_error": "On magnetic metals in our tests, it missed measured formation enthalpies by 0.08 eV per atom and volumes by 2% on average. Its competing phases and elements may have used any of our builds. Put on one zero, their energies agreed within 0.13 meV per atom in nine of ten, but about one magnetic run in fifty ended in another state."}, "notes": ["A learned potential took the relaxation's first steps, and DFT finished it. No distortion of lower symmetry was looked for, except any that an order of spins or orbitals brings, so the crystal may be unstable against one.", "The hull is built from a list of measured and predicted phases of these elements, in the same method. Most of those were relaxed by a learned potential and then loosely by DFT, which in a few left the potential's cell as it was.", "In our tests the cohesive energies of 22 transition metals missed by 0.4 eV per atom on average, and a compound carries its elements' errors in proportion.", "The states at the Fermi level are averaged over about 0.1 eV.", "A label such as Ti1 counts that element's sites, in the structure's order.", "Our list of phases has no other structure of this formula, so none was compared.", "r²SCAN can give a metal moments that are too large, or that the real one lacks, and can choose the wrong order."], "caution": "Some of these results are doubtful; see the notes after them.", "values": {"formation_energy_eV_per_atom": -0.461, "energy_above_hull_meV_per_atom": 148, "cohesive_energy_eV_per_atom": 4.83, "band_gap_eV": 0.0, "states_at_fermi_level_per_eV_per_atom": 0.36, "unenhanced_sommerfeld_coefficient_mJ_per_K2_per_mol_of_atoms": 0.86, "density_g_per_cm3": 5.74, "volume_Å3_per_atom": 12.85, "magnetic_order": "ferromagnetic", "kind_of_order_is_decided_in_this_method": false, "net_moment_μB_per_formula_unit": 4.89, "dimensions_of_bonding": 3, "is_polar": false, "nearest_neighbours_Å": {"Mn–C": 2.04, "Ti–C": 2.08, "Zn–Zn": 2.63}, "neighbours": {"Ti1 and Ti2": "3 C at 2.08 to 2.09 Å, 3 Zn at 2.82 to 2.83 Å, 4 Mn at 2.83 to 3.02 Å and 5 Ti at 2.91 to 3.01 Å", "Mn": "3 C (1 at 2.04 and 2 at 2.05 Å), 3 Zn (1 at 2.69 and 2 at 2.70 Å), 1 Mn at 2.75 Å and 8 Ti at 2.83 to 3.02 Å", "Zn1 and Zn2": "6 Zn (2 at 2.63 to 2.64 and 4 at 3.19 to 3.20 Å), 2 Mn at 2.69 to 2.70 Å and 4 Ti at 2.82 to 2.83 Å", "C1": "2 Mn at 2.05 Å and 4 Ti (2 at 2.08 and 2 at 2.09 Å) [CMn₂Ti₄ octahedron, angles 86 to 94°]", "C2": "2 Mn at 2.04 and 2.05 Å and 4 Ti (2 at 2.08 and 2 at 2.09 Å) [CMn₂Ti₄ octahedron, angles 85 to 93°]"}, "lowest_mixture_of_other_formulas": [{"formula": "Ti6C5", "space_group": "C2/m", "share_of_atoms": 0.55, "formation_energy_eV_per_atom": -0.984, "structure_is_from": "Alexandria"}, {"formula": "MnZn", "space_group": "Pm-3m", "share_of_atoms": 0.3, "formation_energy_eV_per_atom": -0.111, "structure_is_from": "the Materials Project"}, {"formula": "TiZn2", "space_group": "P6_3/mmc", "share_of_atoms": 0.1, "formation_energy_eV_per_atom": -0.29, "structure_is_from": "the Materials Project"}, {"formula": "MnZn2", "space_group": "P6_3/mmc", "share_of_atoms": 0.05, "formation_energy_eV_per_atom": -0.105, "structure_is_by_analogy": true}], "energy_above_that_mixture_meV_per_atom": 148}, "structure": {"cell": {"a": 9.015, "b": 5.179, "c": 13.544, "beta": 102.71}, "sites": [["Ti", "8f", 0.1124, 0.0843, 0.0883], ["Ti", "8f", 0.2213, 0.0829, 0.4116], ["Mn", "8f", 0.0553, 0.4174, 0.9185], ["Zn", "4e", 0, 0.8772, 0.25], ["Zn", "8f", 0.1465, 0.4376, 0.2505], ["C", "4c", 0.25, 0.25, 0], ["C", "8f", 0.0842, 0.2472, 0.4999]], "relaxed_in": "r²SCAN", "before_relaxation": {"source": "a calculated one from the Open Quantum Materials Database", "space_group": "C2/c", "cell": {"a": 8.909, "b": 5.167, "c": 13.302, "beta": 102.8}, "sites": [["Ti", "8f", 0.1134, 0.0786, 0.0929], ["Ti", "8f", 0.2174, 0.086, 0.4071], ["Mn", "8f", 0.064, 0.4125, 0.9297], ["Zn", "4e", 0, 0.8652, 0.25], ["Zn", "8f", 0.1429, 0.44, 0.2492], ["C", "4c", 0.25, 0.25, 0], ["C", "8f", 0.0815, 0.2558, 0.4999]]}}, "notes_on_the_results": {"notes": ["Through its 3 C, each Ti shares edges with 2 Ti and 1 Mn, and corners with 5 Ti (Ti–C–Ti 91 to 180°) and 4 Mn. Through its 3 C, Mn shares edges with 2 Ti and 1 Mn, and corners with 8 Ti and 1 Mn (Mn–C–Mn 180°). That count leaves out Zn.", "The formation energy is relative to ω-Ti (lower in r²SCAN than its usual form), antiferromagnetic δ-Mn (lower in r²SCAN than its usual form), hcp Zn and graphite.", "The magnetic order is undecided, since the lowest states are too close to rank with confidence."]}, "run_times": {"relaxation_and_ground_state": ["The learned potential PET-OMat, first guess at the structure, which DFT may not use (24 atoms): 8 s on 4 vCPUs (AMD EPYC).", "r²SCAN single point (24 atoms, 36 k-points, spin-polarised): 57 s on 4 vCPUs (Intel Xeon).", "r²SCAN single point, 17 runs: from 25 s (24 atoms, 192 k-points, light settings) to 3.1 min (48 atoms, 96 k-points, spin-polarised, light settings) on 16 vCPUs, summing to 20 min.", "r²SCAN relaxation, 4 runs: from 42 s (24 atoms, 147 k-points, 7 steps) to 2.0 min (48 atoms, 72 k-points, spin-polarised, 6 steps) on 16 vCPUs (Intel Xeon), summing to 6.1 min.", "r²SCAN single point with band energies (24 atoms, 300 k-points, bands at 234 k-points, spin-polarised): 1.7 min on 16 vCPUs (Intel Xeon).", "Together these used 7.4 vCPU-hours."]}}